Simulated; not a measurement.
{"formula": "C14H15IO4S", "space_group": "P-1", "property": "refractive index and optical absorption", "method": {"name": "r²SCAN+rVV10 by independent particles, moved to HSE06's gap, without excitons, local fields, phonons or spin–orbit coupling", "program": "dft", "known_error": "In our tests on three crystals of molecules or rare-gas atoms the refractive index was 6 to 9% too high, partly because their relaxed cells are denser than the measured ones."}, "notes": ["Local fields, which are strong in a molecule or a molecular ion, would lower the index most along its bonds, and can halve the birefringence, though they hardly changed a carbonate's. If p, d or f levels of I form a band edge, spin–orbit coupling mixes them, which can brighten a weak or forbidden transition, though not one that parity forbids, and can shrink the spread between polarisations.", "The onsets rest on HSE06's gap, which is too narrow in such crystals, and leave out excitons, which lower a real edge and so take back much of that error, or reverse it. In our two tests, that gap lay 0.3 and 0.4 eV above the measured edge of absorption.", "Coordinates of k are in the reciprocal axes of the conventional cell.", "The remaining notes are on the crystal's structure and ground state.", "In a crystal of molecules, the gap in r²SCAN+rVV10 was typically 35 to 45% narrower than by G₀W₀ in our tests."], "structure": {"cell": {"a": 8.66, "b": 9.637, "c": 9.864, "alpha": 73.52, "beta": 81.69, "gamma": 64.44}, "sites": [["C", "2i", 0.0175, 0.2129, 0.0932], ["C", "2i", 0.0181, 0.243, 0.52], ["C", "2i", 0.0317, 0.8777, 0.7874], ["C", "2i", 0.0487, 0.7462, 0.0408], ["C", "2i", 0.1543, 0.9282, 0.8057], ["C", "2i", 0.1691, 0.7987, 0.0593], ["C", "2i", 0.2179, 0.8888, 0.9405], ["C", "2i", 0.2399, 0.0212, 0.7158], ["C", "2i", 0.3437, 0.0332, 0.7992], ["C", "2i", 0.3518, 0.2988, 0.7494], ["C", "2i", 0.3687, 0.4422, 0.3834], ["C", "2i", 0.3746, 0.5334, 0.757], ["C", "2i", 0.4532, 0.1209, 0.7704], ["C", "2i", 0.4801, 0.4176, 0.2507], ["H", "2i", 0.0038, 0.6892, 0.59], ["H", "2i", 0.0077, 0.3202, 0.5862], ["H", "2i", 0.0246, 0.0892, 0.3143], ["H", "2i", 0.0044, 0.6762, 0.1304], ["H", "2i", 0.069, 0.8159, 0.445], ["H", "2i", 0.2209, 0.7713, 0.1619], ["H", "2i", 0.2588, 0.4142, 0.386], ["H", "2i", 0.2878, 0.5576, 0.8477], ["H", "2i", 0.3003, 0.5911, 0.6607], ["H", "2i", 0.3212, 0.5646, 0.3916], ["H", "2i", 0.444, 0.3647, 0.4767], ["H", "2i", 0.4048, 0.4844, 0.155], ["H", "2i", 0.4642, 0.7079, 0.7498], ["H", "2i", 0.4583, 0.9234, 0.1438], ["H", "2i", 0.4679, 0.8972, 0.3264], ["O", "2i", 0.205, 0.3733, 0.7119], ["O", "2i", 0.24, 0.9652, 0.471], ["O", "2i", 0.3314, 0.9541, 0.9367], ["O", "2i", 0.4513, 0.3627, 0.773], ["S", "2i", 0.2355, 0.0941, 0.5309], ["I", "2i", 0.1993, 0.2954, 0.1151]], "relaxed_in": "r²SCAN+rVV10", "starting_structure": "a measured one from the Crystallography Open Database"}, "values": {"refractive_index_at_long_wavelengths": 1.77, "electronic_permittivity": 3.15, "refractive_index_at_589_nm": 1.82, "refractive_index_at_589_nm_by_polarisation": {"at 51° from b": 1.64, "at 27° from c": 1.82, "at 24° from a": 1.97}, "birefringence_at_long_wavelengths": 0.287, "birefringence_at_589_nm": 0.331, "abbe_number": 25, "onset_of_direct_absorption_at_1_per_μm_eV": 4.48, "onset_above_band_gap_eV": 0.11, "onset_of_direct_absorption_at_10_per_μm_eV": 4.51, "direct_absorption_at_589_nm_per_μm": 0, "efficiency_of_an_ideal_solar_cell_0.5_μm_thick_by_direct_absorption_percent": 0.0}, "ground_state": {"method": "r²SCAN+rVV10", "program": "dft", "energy_above_hull_meV_per_atom": 218, "magnetic_order": "none"}, "notes_on_the_results": {"notes": ["Every transition is moved up by 0.80 eV, which makes the least direct gap 4.48 eV, as in HSE06. The band gap in HSE06 is 4.36 eV, and without phonons nothing is absorbed between the two.", "The transition across r²SCAN+rVV10's least direct gap, at a point near k = (0.26, 0.6, 0.01), is weak: its Kane energy 2|p|²/m is 0.26 eV, as a mean over polarisations. The first transition at that point whose mean Kane energy is 1 eV or more lies 0.35 eV higher. But absorption is strong just above that gap, so the transition across the least direct gap doesn't describe the edge.", "Some polarisation reaches 1 per μm at 4.48 eV, and at 4.59 eV all of them do, a spread of 0.12 eV. The first polarisation lies at 21° from a and the last at 52° from b, 85° apart.", "Up to 11 eV, the mean ε₂, smoothed by 0.1 eV, has peaks of 2.7 at 4.8 eV, 2.7 at 5.6 eV and 3.1 at 8.0 eV.", "The remaining notes are on the crystal's structure and ground state.", "Its volume ends 7% smaller than in the measured structure from which it began. The calculation leaves out thermal and zero-point expansion."]}, "run_times": {"this_property": ["HSE06 single point with band energies (70 atoms, 8 k-points, bands at 5 k-points): 47 s on 32 vCPUs (Intel Xeon).", "r²SCAN+rVV10 single point with independent-particle optics (70 atoms, 36 k-points, 289 bands, k·p interpolation between the k-points): 42 s on 16 vCPUs (AMD EPYC).", "r²SCAN+rVV10 single point with independent-particle optics (70 atoms, 36 k-points, 1 k-point for the optics, 106 empty bands): 51 s on 16 vCPUs (Intel Xeon).", "Together these used 50 vCPU-minutes."]}}